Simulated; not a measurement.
{"formula": "TiNi3", "space_group": "P6_3/mmc", "property": "lattice thermal conductivity", "of": {"temperature_K": 300}, "method": {"name": "the phonons' Boltzmann equation with three-phonon, four-phonon and isotope scattering but none by electrons, and wave-like tunnelling between branches, on forces from r²SCAN", "program": "The DFT code, phono3py 4.13 and FourPhonon 1.3, with our own scripts for the force constants", "known_error": "In our test on six metals, against the lattice's part in published calculations that have the electrons' scattering, three came within 15% and three were about 2 to 4 times too high, and four carbides and nitrides that we checked for their high values were 4 to 9 times too high."}, "notes": ["The conductivity is a mean over directions, for the perfect lattice as it is at 0 K, whether or not that survives to this temperature.", "The force constants were fitted to the forces in 54 randomly displaced supercells, without the long-range forces of Born charges, which need a gap.", "In r²SCAN the crystal has no gap, or one of under 0.1 eV. Heat that electrons carry, which is most of a good metal's, is left out, and so is their scattering of phonons. In our test, InAs, InSb and black phosphorus, whose calculated gaps are under 0.1 eV, came within 13% of their measured conductivities. Cu, TiC and θ-TaN came within 15% of the lattice's part in published calculations that have that scattering, but W was 4 times as high. Al was about 2 to 3.5 times as high as published even without it. TiN, HfN, TaC and NbC, which were checked for their high values, were 4 to 9 times as high as published lattice parts.", "The strongest bonds set the cubic forces' share, which says little of a loosely held atom.", "The carriers' medians are weighted by the heat that each mode carries, and that of the free path needn't be the product of the other two. These medians follow whichever modes still carry the heat, so more scattering can raise them.", "Branches are counted from the lowest at each wavevector.", "The phonons' mesh has 405 wavevectors, and a listed mode's share of the heat is that of all its equivalent wavevectors together. The modes nearest Γ also stand for the longer waves that the mesh misses, so their shares, and those of the lowest frequencies, depend on the mesh.", "Tunnelling between branches is in the conductivity, and is left out of the shares of the heat and of the medians. Tunnelling isn't calculated again for any figure in grains, with one isotope or without four-phonon scattering.", "The grains' walls are taken to scatter every phonon.", "The heat capacity and the diffusivity too are the vibrations' alone.", "The supercells' electrons are smeared by 0.2 eV, which weakens any anomaly that comes from the Fermi surface.", "Wavevectors q are in the reciprocal axes of the conventional cell."], "values": {"conductivity_W_per_m_K": 17, "conductivity_by_axis_W_per_m_K": {"a": 17, "b": 17, "c": 16}, "isotopically_pure_conductivity_W_per_m_K": 19, "conductivity_in_100_nm_grains_W_per_m_K": 12, "lattice_thermal_diffusivity_mm2_per_s": 5.0, "isochoric_heat_capacity_MJ_per_m3_K": 3.32, "heat_carriers": {"median_free_path_nm": 20, "median_speed_km_per_s": 2.8, "median_lifetime_ps": 8.8, "percent_of_heat_capacity_that_carries_half_the_heat": 4.4}, "frequency_below_which_heat_is_carried_cm-1": {"50%": 131, "90%": 214}, "percent_of_heat_by_frequency_cm-1": {"0 to 50": 9, "50 to 75": 17, "75 to 100": 8, "100 to 125": 13, "125 to 150": 14, "150 to 175": 12, "175 to 200": 11, "200 to 225": 8, "225 to 250": 5, "over 250": 2}, "percent_of_heat_by_branch": {"1": 14, "2": 13, "3": 19, "4": 6, "5": 8, "6": 3, "7 to 48": 37}, "modes_that_carry_the_most_heat": [{"branch": 3, "at": "q = (1/9, 0, 0)", "equivalent_wavevectors": 6, "frequency_cm-1": 56, "speed_km_per_s": 6.4, "lifetime_ps": 30, "percent_of_heat": 4.7}, {"branch": 3, "at": "q = (1/9, 0, 1/5)", "equivalent_wavevectors": 12, "frequency_cm-1": 74, "speed_km_per_s": 6.1, "lifetime_ps": 19, "percent_of_heat": 4.7}, {"branch": 1, "at": "q = (1/9, 0, 1/5)", "equivalent_wavevectors": 12, "frequency_cm-1": 40, "speed_km_per_s": 3.4, "lifetime_ps": 26, "percent_of_heat": 1.9}, {"branch": 1, "at": "q = (1/9, 0, 0)", "equivalent_wavevectors": 6, "frequency_cm-1": 28, "speed_km_per_s": 3.3, "lifetime_ps": 48, "percent_of_heat": 1.9}, {"branch": 2, "at": "q = (1/9, 0, 0)", "equivalent_wavevectors": 6, "frequency_cm-1": 30, "speed_km_per_s": 3.5, "lifetime_ps": 38, "percent_of_heat": 1.7}, {"branch": 3, "at": "q = (1/9, 1/9, 1/5)", "equivalent_wavevectors": 12, "frequency_cm-1": 104, "speed_km_per_s": 5.4, "lifetime_ps": 9.7, "percent_of_heat": 1.6}, {"branch": 2, "at": "q = (1/9, 0, 1/5)", "equivalent_wavevectors": 12, "frequency_cm-1": 45, "speed_km_per_s": 3.8, "lifetime_ps": 16, "percent_of_heat": 1.5}, {"branch": 4, "at": "q = (2/9, 0, 1/5)", "equivalent_wavevectors": 12, "frequency_cm-1": 117, "speed_km_per_s": 5.7, "lifetime_ps": 9.0, "percent_of_heat": 1.5}], "heat_capacity_weighted_anharmonic_linewidth_percent_of_frequency": 0.38, "cubic_forces_at_classical_thermal_displacements_percent_of_harmonic": 14, "four_phonon_percent_of_heat_carrying_phonons_scattering": 8, "tunnelling_percent_of_conductivity": 4}, "structure": {"cell": {"a": 5.053, "c": 8.237}, "sites": [["Ti", "2a", 0, 0, 0], ["Ti", "2c", "1/3", "2/3", 0.25], ["Ni", "6g", 0.5, 0, 0], ["Ni", "6h", 0.8278, 0.6556, 0.25]], "relaxed_in": "r²SCAN", "starting_structure": "a measured one from the Crystallography Open Database"}, "ground_state": {"method": "r²SCAN", "program": "dft", "energy_above_hull_meV_per_atom": 0, "magnetic_order": "none"}, "notes_on_the_results": {"notes": ["The conductivity would be 11% higher without four-phonon scattering, and 3% lower in the relaxation-time approximation.", "Our own correction for the longest sound waves, which phono3py's mesh samples poorly, gives 8% of the conductivity.", "A separate calculation of its harmonic spectrum, by frozen waves, found no imaginary mode at its own wavevectors."]}, "run_times": {"this_property": ["Drawing of randomly displaced supercells: 2 s on 4 vCPUs (AMD EPYC).", "r²SCAN single point, 58 runs: from 53 s (48 atoms, 30 k-points) to 13 min (80 atoms, 48 k-points) on 16 vCPUs (AMD EPYC), summing to 3.7 h.", "phono3py and FourPhonon, phonon Boltzmann transport with three-phonon scattering and randomly sampled four-phonon processes, after a fit of force constants to given forces (16 atoms, 405 three-phonon q-points): 2.1 min on 16 vCPUs (AMD EPYC).", "Together these used 60 vCPU-hours."]}}